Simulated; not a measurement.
{"material": "I-4 Ni₃P(110) on R-3m SrSn₂As₂(0001)", "family": "joints between two conductors", "design": {"substrate": "SrSn2As2", "film": "Ni3P", "fit": 1}, "method": "One abrupt interface between two stoichiometric slabs in vacuum, at 0 K, with the film strained to the substrate. Indices are on the axes of each space group's standard setting. Each crystal was relaxed beforehand in r²SCAN+rVV10 in VASP. The learned potential PET-MAD ranked its faces and endings, and with D3 chose the arrangement, and but for magnetic metals and some other magnets set the film's thinning and inner displacements and each slab's far face, which DFT holds as they are. r²SCAN+rVV10 in our DFT code (PAW, 480 eV, dipole correction) relaxed up to 6 Å on each side of the interface, and the same atoms of each slab alone, for up to three pairs of endings. The values are those of the pair with the highest work of separation less the cost of its two cuts, which is the potential's less what the bare slabs gain in DFT.", "check_against_measurements": {"summary": "The works were compared with published values for 30 pairs. The 6 pairs of solid elements, whose values rest on estimated surface energies, were 0.27 J/m² off (root mean square), but the 24 of a metal on a carbide, nitride or boride, mostly measured as liquid drops and then raised by 28% (the median by which the solid metals' calculated surface energies exceed their liquids' measured surface tensions), were 1.3 J/m² too high on average, and their differences hardly beat predicting none (1.15 against 1.26 J/m²). The work functions of 41 faces, nearly all of elements, were 0.31 eV off, and 0.11 eV too low on average. Works between other compounds, and the distance, are unchecked. About a fifth of the library was added after this comparison: most of its magnets, ordered alloys and semimetals, every crystal of over 24 atoms, and those with Pr, Nd or a noble gas.", "properties": {"work of separation": {"bar": "missed, with an error in a change of 1.18 J/m², against a bar of 0.45 and 1.44 for predicting no change", "least_change_taken_as_resolved": "1.45 J/m²"}, "contact potential": {"bar": "missed, with an error in a change of 0.41 eV, against a bar of 0.30 and 0.82 for predicting no change", "least_change_taken_as_resolved": "0.45 eV"}}}, "warnings": ["Nothing tests how far the two crystals would react in time, or whether this interface could be grown. Other faces, endings or oxygen contents can give very different values."], "caution": "Some of these results are doubtful; see the notes after them.", "substrate": {"formula": "SrSn2As2", "space_group": "R-3m", "lattice_lengths_A": [4.23, 4.23, 26.685], "face": "(0001)", "cells_in_the_ending": 1, "outer_planes_before_relaxing": "Sn, As at 1.4 Å", "on_the_relaxed_bare_face": "each element's outermost atom lies at a depth of 0.0 Å for Sn, 1.4 Å for As and 3.4 Å for Sr", "bare_work_function_eV": 3.78}, "film": {"formula": "Ni3P", "space_group": "I-4", "lattice_lengths_A": [8.844, 8.844, 4.317], "face": "(110)", "cells_in_the_ending": 1, "outer_planes_before_relaxing": "Ni₂, NiP at 0.4 Å, P at 1.0 Å, Ni at 1.3 Å", "on_the_relaxed_bare_face": "each element's outermost atom lies at a depth of 0.0 Å for Ni and 0.1 Å for P", "note": "The lattice lengths are the unstrained crystal's, and the bare levels the strained film's.", "bare_work_function_eV": 4.88}, "fit": "3 cells of Ni₃P(110) on 5 of SrSn₂As₂(0001), with [001] along [1-210], in 77.5 Å² and 146 atoms; the film is strained by −2.0% and −2.4% in the plane and +2.6% along its normal", "values": {"work_of_separation_J_per_m2": 1.23, "shortest_distance_across_A": 2.47, "contact_potential_eV": 1.1}, "standard_errors": {"contact_potential_eV": 0.22}, "definitions": {"work_of_separation_J_per_m2": "The energy to part the interface into two relaxed slabs, with the film still strained.", "shortest_distance_across_A": "The shortest distance between an atom of the substrate and one of the film.", "contact_potential_eV": "The film's work function less the substrate's, on the bare faces that join.", "standard_errors": "Rough allowances for tied endings, a field in a slab, charge in r²SCAN's bands or a semimetal's gap on the k-mesh. They aren't statistical, and leave out the method's own error."}, "search": ["the learned potential PET-MAD, with D3's dispersion, relaxed 32 placings, and has a work of separation of 1.28 J/m² for this one", "SrSn₂As₂ ends, before relaxing and in one cell of its face, in Sn, As at 1.4 Å", "Ni₃P ends, before relaxing and in one cell of its face, in Ni₂, NiP at 0.4 Å, P at 1.0 Å, Ni at 1.3 Å"], "other_endings": [], "bonding": "shortest distance across 2.47 Å (Ni–Sn, the film's atom first); contacts within 1.17 times their covalent radii and 0.7 Å of both atoms' shortest: Ni–Sn 11.6 per nm² at 2.47–2.79 Å", "structure": {"cell_A": [[4.23, 0.0, 0.0], [-2.115, 18.315, 0.0], [0.0, 0.0, 43.2]], "symbols": "Sn As Sr As Sn Sn As Sr As Sn Sn As Sr As Sn Sn As Sr As Sn Sn As Sr As Sn Sn As Sr As Sn Sn As Sr As Sn Sn As Sr As Sn Sn As Sr As Sn Sn As Sr As Sn Ni Ni P Ni P Ni Ni Ni Ni Ni Ni P Ni P Ni Ni Ni Ni P Ni P Ni Ni Ni Ni Ni Ni P Ni P Ni Ni Ni Ni P Ni P Ni Ni Ni Ni Ni Ni P Ni P Ni Ni Ni Ni P Ni P Ni Ni Ni Ni Ni Ni P Ni P Ni Ni Ni Ni P Ni P Ni Ni Ni Ni Ni Ni P Ni P Ni Ni Ni Ni P Ni P Ni Ni Ni Ni Ni Ni P Ni P Ni Ni", "substrate_atoms": 50, "positions_from_the_learned_potential_A": [[-0.0, 2.44, 7.12], [-0.0, 0.0, 8.51], [2.11, 1.22, 10.44], [0.0, 2.44, 12.41], [2.11, 3.66, 13.77], [2.11, 1.22, 16.01], [0.0, 2.44, 17.37], [-2.05, 18.31, 19.25], [2.3, 1.19, 21.21], [0.25, 2.46, 22.45], [2.11, 6.11, 7.12], [2.11, 3.67, 8.51], [-0.0, 4.89, 10.44], [2.11, 6.11, 12.41], [-0.0, 7.33, 13.77], [0.0, 4.88, 16.01], [2.11, 6.11, 17.37], [2.21, 3.69, 19.29], [0.26, 4.94, 21.35], [2.39, 5.94, 22.96], [-0.0, 9.77, 7.12], [-0.0, 7.33, 8.51], [2.11, 8.55, 10.44], [0.0, 9.77, 12.41], [2.11, 10.99, 13.77], [2.11, 8.55, 16.01], [0.0, 9.77, 17.37], [0.01, 7.34, 19.35], [2.14, 8.5, 21.48], [0.04, 9.86, 22.65], [2.11, 13.43, 7.12], [2.11, 10.99, 8.51], [-0.0, 12.21, 10.44], [2.11, 13.43, 12.41], [-0.0, 14.65, 13.77], [0.0, 12.21, 16.01], [2.11, 13.43, 17.37], [2.02, 10.95, 19.29], [-0.28, 12.24, 21.26], [1.71, 13.4, 22.65], [-0.0, 17.1, 7.12], [-0.0, 14.66, 8.51], [2.11, 15.88, 10.44], [0.0, 17.09, 12.41], [2.11, 18.32, 13.77], [2.11, 15.87, 16.01], [0.0, 17.09, 17.37], [-0.09, 14.67, 19.29], [1.89, 15.9, 21.41], [-0.25, 17.13, 22.78], [-1.19, 10.65, 36.08], [-0.23, 13.01, 35.99], [0.95, 11.27, 35.9], [-1.29, 15.23, 35.73], [0.85, 14.72, 35.33], [1.98, 12.9, 34.88], [1.97, 10.36, 33.92], [-0.18, 11.59, 33.89], [-0.2, 13.92, 33.5], [1.93, 15.12, 33.38], [1.99, 12.55, 32.51], [0.79, 10.72, 32.17], [2.89, 10.32, 31.55], [0.95, 14.2, 31.6], [-0.2, 12.43, 31.21], [-1.16, 14.8, 31.19], [0.94, 10.69, 29.82], [1.93, 13.04, 29.85], [-1.17, 11.27, 29.41], [0.8, 15.17, 29.48], [-1.3, 14.76, 28.87], [-0.11, 12.93, 28.54], [-0.19, 10.33, 27.6], [1.9, 11.56, 27.53], [1.95, 13.88, 27.17], [-0.11, 15.12, 27.09], [-0.11, 12.48, 26.17], [2.88, 10.71, 25.72], [0.76, 10.23, 25.08], [-1.08, 14.18, 25.29], [1.93, 12.48, 24.96], [0.99, 14.8, 24.86], [0.92, 4.55, 36.08], [1.89, 6.91, 35.99], [3.06, 5.16, 35.9], [0.83, 9.13, 35.73], [2.97, 8.62, 35.33], [-0.14, 6.79, 34.88], [-0.15, 4.26, 33.92], [1.94, 5.48, 33.89], [1.92, 7.81, 33.5], [-0.19, 9.02, 33.38], [-0.13, 6.45, 32.51], [2.9, 4.61, 32.17], [0.78, 4.21, 31.55], [3.07, 8.1, 31.6], [1.91, 6.32, 31.21], [0.95, 8.7, 31.19], [3.04, 4.59, 29.83], [-0.21, 6.95, 29.85], [0.93, 5.18, 29.42], [2.88, 9.06, 29.45], [0.78, 8.66, 28.84], [1.97, 6.83, 28.53], [1.89, 4.24, 27.63], [-0.25, 5.46, 27.55], [-0.25, 7.77, 27.14], [1.92, 9.02, 27.01], [1.92, 6.39, 26.16], [0.7, 4.58, 25.74], [2.8, 4.15, 25.12], [0.89, 8.07, 25.25], [-0.27, 6.33, 24.91], [3.0, 8.71, 24.79], [0.92, 16.76, 36.08], [4.0, 0.8, 35.99], [-1.17, 17.37, 35.9], [2.94, 3.02, 35.73], [0.85, 2.51, 35.33], [1.98, 0.69, 34.88], [-0.15, 16.47, 33.92], [1.94, 17.69, 33.89], [4.03, 1.7, 33.5], [1.93, 2.91, 33.38], [1.99, 0.34, 32.51], [-1.33, 16.82, 32.17], [0.78, 16.42, 31.55], [0.95, 1.99, 31.6], [4.03, 0.22, 31.21], [3.07, 2.59, 31.19], [-1.15, 16.81, 29.85], [1.91, 0.84, 29.85], [0.96, 17.39, 29.43], [0.75, 2.95, 29.46], [2.87, 2.56, 28.85], [4.09, 0.74, 28.52], [1.99, 16.46, 27.66], [-0.17, 17.67, 27.53], [1.85, 1.68, 27.14], [-0.23, 2.92, 27.04], [4.11, 0.35, 26.14], [0.91, 16.8, 25.77], [-1.23, 16.32, 25.18], [2.94, 1.97, 25.24], [1.92, 0.16, 24.95], [0.8, 2.54, 24.86]], "relaxed_positions_A": [[-0.0, 2.44, 7.12], [-0.0, 0.0, 8.51], [2.11, 1.22, 10.44], [0.0, 2.44, 12.41], [2.11, 3.66, 13.77], [2.11, 1.22, 16.01], [0.0, 2.44, 17.37], [-2.04, 18.31, 19.28], [2.28, 1.2, 21.19], [0.23, 2.48, 22.44], [2.11, 6.11, 7.12], [2.11, 3.67, 8.51], [-0.0, 4.89, 10.44], [2.11, 6.11, 12.41], [0.0, 7.33, 13.77], [0.0, 4.88, 16.01], [2.11, 6.11, 17.37], [2.21, 3.69, 19.32], [0.22, 4.93, 21.31], [2.38, 5.9, 23.01], [-0.0, 9.77, 7.12], [-0.0, 7.33, 8.51], [2.11, 8.55, 10.44], [0.0, 9.77, 12.41], [2.11, 10.99, 13.77], [2.11, 8.55, 16.01], [0.0, 9.77, 17.37], [-0.01, 7.34, 19.38], [2.11, 8.52, 21.46], [0.01, 9.86, 22.66], [2.11, 13.43, 7.12], [2.11, 10.99, 8.51], [-0.0, 12.21, 10.44], [2.11, 13.43, 12.41], [0.0, 14.65, 13.77], [0.0, 12.21, 16.01], [2.11, 13.43, 17.37], [2.02, 10.96, 19.33], [-0.27, 12.25, 21.27], [1.72, 13.42, 22.67], [-0.0, 17.1, 7.12], [-0.0, 14.66, 8.51], [2.11, 15.88, 10.44], [0.0, 17.09, 12.41], [2.11, 18.32, 13.77], [2.11, 15.87, 16.01], [0.0, 17.09, 17.37], [-0.08, 14.68, 19.33], [1.91, 15.92, 21.42], [-0.23, 17.16, 22.8], [-1.19, 10.64, 36.12], [-0.23, 13.0, 36.03], [0.94, 11.26, 35.94], [-1.29, 15.22, 35.77], [0.85, 14.71, 35.38], [1.98, 12.88, 34.92], [1.97, 10.35, 33.96], [-0.18, 11.58, 33.94], [-0.2, 13.9, 33.54], [1.93, 15.11, 33.43], [1.99, 12.54, 32.55], [0.79, 10.71, 32.22], [2.89, 10.3, 31.59], [0.95, 14.19, 31.64], [-0.2, 12.42, 31.25], [-1.16, 14.79, 31.23], [0.93, 10.68, 29.84], [1.93, 13.04, 29.89], [-1.17, 11.26, 29.43], [0.82, 15.17, 29.5], [-1.28, 14.75, 28.9], [-0.11, 12.91, 28.56], [-0.2, 10.31, 27.62], [1.9, 11.55, 27.55], [1.94, 13.87, 27.21], [-0.11, 15.11, 27.11], [-0.12, 12.47, 26.2], [2.9, 10.72, 25.72], [0.78, 10.23, 25.09], [-1.11, 14.18, 25.34], [1.91, 12.47, 24.98], [0.96, 14.76, 24.91], [0.92, 4.53, 36.12], [1.89, 6.89, 36.03], [3.06, 5.15, 35.94], [0.83, 9.12, 35.77], [2.97, 8.61, 35.38], [-0.14, 6.78, 34.92], [-0.15, 4.24, 33.96], [1.94, 5.47, 33.94], [1.91, 7.8, 33.54], [-0.19, 9.01, 33.43], [-0.13, 6.44, 32.55], [2.9, 4.6, 32.22], [0.78, 4.2, 31.59], [3.06, 8.09, 31.64], [1.91, 6.31, 31.25], [0.95, 8.68, 31.23], [3.05, 4.58, 29.85], [-0.21, 6.94, 29.87], [0.94, 5.17, 29.44], [2.88, 9.06, 29.48], [0.78, 8.65, 28.86], [1.97, 6.82, 28.53], [1.9, 4.23, 27.64], [-0.24, 5.46, 27.55], [-0.24, 7.77, 27.15], [1.91, 9.01, 27.02], [1.92, 6.38, 26.17], [0.73, 4.56, 25.74], [2.82, 4.13, 25.14], [0.9, 8.06, 25.25], [-0.26, 6.32, 24.98], [3.01, 8.71, 24.84], [0.92, 16.74, 36.12], [4.0, 0.79, 36.03], [-1.17, 17.36, 35.94], [2.94, 3.01, 35.77], [0.85, 2.5, 35.38], [1.98, 0.67, 34.92], [-0.15, 16.45, 33.96], [1.94, 17.68, 33.94], [4.03, 1.69, 33.54], [1.93, 2.9, 33.43], [1.99, 0.33, 32.55], [-1.33, 16.81, 32.22], [0.78, 16.41, 31.59], [0.95, 1.98, 31.64], [4.03, 0.21, 31.25], [3.07, 2.58, 31.23], [-1.14, 16.8, 29.87], [1.92, 0.84, 29.87], [0.97, 17.39, 29.45], [0.76, 2.95, 29.49], [2.89, 2.54, 28.86], [4.11, 0.72, 28.53], [1.99, 16.46, 27.67], [-0.17, 17.66, 27.53], [1.87, 1.67, 27.16], [-0.21, 2.9, 27.04], [4.11, 0.33, 26.15], [0.92, 16.79, 25.77], [-1.22, 16.31, 25.18], [2.95, 1.97, 25.25], [1.92, 0.16, 24.99], [0.81, 2.54, 24.84]], "largest_force_eV_per_A": 0.017}, "notes_on_the_results": {"warnings": ["SrSn₂As₂ has few states at its Fermi level, which its faces, strain or doping can therefore move, and it's calculated without spin–orbit coupling. On this k-mesh its slab shows a gap of 0.43 eV, within which that level is unsure, and the standard errors allow half of it."]}, "run_times": ["structure search with the learned potential PET-MAD and D3 (146 atoms): 229 s on 16 vCPUs (Intel Xeon).", "r²SCAN+rVV10 relaxation of a slab in our DFT code, 3 runs (50 to 146 atoms): 143 to 1,069 s each on 16 vCPUs (Intel Xeon).", "r²SCAN+rVV10 single point of a slab in our DFT code (146 atoms): 1,761 s on 60 vCPUs (Intel Xeon).", "r²SCAN+rVV10 single point of a slab in our DFT code, 2 runs (50 to 96 atoms): 180 to 481 s each on 16 vCPUs (Intel Xeon)."]}